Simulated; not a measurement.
{"formula": "BaRh2Si9", "space_group": "C2/c", "property": "surface energy and band edges", "of": {"face": "(0 1 0)", "terminations": ["Ba, with 2 Si at 1.35 Å beneath it as cut", "4 Si, with 2 Rh at 1.94 Å beneath it as cut"]}, "method": {"name": "r²SCAN on a slab", "program": "dft"}, "notes": ["The cut breaks 35.9 Ba–Si (3.28 to 3.71 Å) and 10.3 Si–Si (2.39 to 2.40 Å) bonds per nm², for the two new faces together.", "The slab's two sides differ, so its energy and stress are their means, and any pair of numbers is in the order of the terminations.", "The slab is bare and stoichiometric. A learned potential (PET-OMat) chose its cut.", "The remaining notes are on the crystal's structure and ground state.", "In an intermetallic compound, boride, carbide or silicide of a transition metal, the gap in r²SCAN can be too wide as well as too narrow."], "caution": "Some of these results are doubtful; see the notes after them.", "values": {"mean_surface_energy_J_per_m2": null, "ionisation_energy_eV": null, "electron_affinity_eV": null}, "structure": {"cell": {"a": 6.235, "b": 21.366, "c": 6.249, "beta": 90.36}, "sites": [["Ba", "4e", 0, 0.1869, 0.25], ["Rh", "4e", 0, 0.569, 0.25], ["Rh", "4e", 0, 0.9318, 0.25], ["Si", "4e", 0, 0.7504, 0.25], ["Si", "8f", 0.0006, 0.3402, 0.5248], ["Si", "8f", 0.1264, 0.0435, 0.1113], ["Si", "8f", 0.128, 0.4555, 0.3889], ["Si", "8f", 0.2267, 0.159, 0.7528]], "relaxed_in": "r²SCAN", "starting_structure": "a calculated one from the Materials Project", "slab": {"atoms": 48, "thickness_A": 21.4, "surface_cell": {"a": 6.25, "b": 6.24, "gamma": 89.6}}}, "ground_state": {"method": "r²SCAN", "program": "dft", "energy_above_hull_meV_per_atom": 11, "magnetic_order": "none"}, "notes_on_the_results": {"notes": ["As cut, the slab seems to have an electric field inside, from a polar cut or from charge that passes between its sides, and it wasn't relaxed. Another termination of this face needn't have one. Such a field tilts a slab's levels, and makes its energy depend on its thickness. So its figures are unreliable, and none is given as a value."], "on_the_method": {"known_error": "None applies, since it gives no value."}}, "run_times": {"this_property": ["The learned potential PET-OMat, first guess at the structure, which DFT may not use (24 atoms): 12 s on 4 vCPUs (AMD EPYC).", "The learned potential PET-OMat, screening and relaxations of candidate slabs, 3 runs (at most 128 atoms): from 2.2 min (1 face) to 8.3 min (15 faces) on 16 vCPUs (AMD EPYC), summing to 13 min.", "r²SCAN relaxation in a fixed cell, 17 runs (cell with vacuum): from 29 s (48 atoms, 9 k-points, 6 steps) to 2.7 min (96 atoms, 25 k-points, 6 steps) on 16 vCPUs (AMD EPYC), summing to 19 min.", "r²SCAN single point, 26 runs: from 13 s (48 atoms, 9 k-points, cell with vacuum) to 3.4 min (96 atoms, 49 k-points, cell with vacuum) on 16 vCPUs (AMD EPYC), summing to 27 min.", "HSE06 single point with band energies, 3 runs (24 atoms, 36 k-points): from 28 s (bands at 5 k-points) to 38 s (bands at 10 k-points) on 32 vCPUs (AMD EPYC), summing to 1.7 min.", "r²SCAN single point with band energies, 2 runs (24 atoms, bands at 1 k-point): 19 s (36 k-points) and 23 s (48 k-points) on 4 vCPUs (AMD EPYC).", "r²SCAN single point with band energies, 2 runs (72 atoms, bands at 17 k-points, cell with vacuum): 66 s (15 k-points) and 3.0 min (45 k-points) on 16 vCPUs (AMD EPYC).", "HSE06 single point, 6 runs (48 atoms, cell with vacuum): from 1.9 min (6 k-points) to 2.7 min (8 k-points) on 16 vCPUs (AMD EPYC), summing to 14 min.", "Together these used 22 vCPU-hours.", "These runs were for 7 cuts of its faces together."]}}